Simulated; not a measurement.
{"formula": "BiZn2SbO6", "space_group": "R3", "property": "effective masses", "method": {"name": "r²SCAN without spin–orbit coupling or phonons, as the bare bands' conductivity masses, averaged over each edge's carriers at 300 K", "program": "The DFT code and BoltzTraP2 26.3.1", "known_error": "Without spin–orbit coupling, masses in compounds of Tl, Pb, Bi, Po or At can be far off, and in our tests on two lead chalcogenides were about four times the measured ones or more."}, "notes": ["A carrier's mass is the harmonic mean over directions.", "The distance to the next band is the least at one k-point, among the states within 0.1 eV of the edge.", "Spin–orbit coupling on its heavy atoms can change the masses markedly.", "Coordinates of k are in the reciprocal axes of the conventional cell.", "The remaining notes are on the crystal's structure and ground state.", "With spin–orbit coupling a gap in r²SCAN is usually too narrow, so it needn't be nearer the real one than the gap without."], "structure": {"cell": {"a": 5.329, "c": 16.085}, "sites": [["Bi", "3a", 0, 0, 0], ["Zn", "3a", 0, 0, 0.2034], ["Zn", "3a", 0, 0, 0.79], ["Sb", "3a", 0, 0, 0.5177], ["O", "9b", 0.0012, 0.6907, 0.5876], ["O", "9b", 0.0294, 0.3424, 0.1171]], "relaxed_in": "r²SCAN", "starting_structure": "a calculated one from the Alexandria database"}, "values": {"electron_mass_mₑ": 0.41, "electron_masses_by_direction_mₑ": {"in the ab plane": 0.37, "along c": 0.53}, "electron_density_of_states_mass_mₑ": 0.41, "effective_density_of_conduction_states_at_300_K_per_cm3": 6.5e+18, "conduction_bottom_at": "zone-boundary point k = (0, 0, 1.5)", "distance_to_the_next_conduction_band_eV": 2.57, "hole_mass_mₑ": 1.6, "hole_masses_by_direction_mₑ": {"in the ab plane": 1.8, "along c": 1.3}, "hole_density_of_states_mass_mₑ": 3.5, "effective_density_of_valence_states_at_300_K_per_cm3": 1.6e+20, "valence_top_at": "zone-boundary point k = (0, 0.5, 1)", "distance_to_the_next_valence_band_eV": 0.6}, "ground_state": {"method": "r²SCAN", "program": "dft", "energy_above_hull_meV_per_atom": 60, "magnetic_order": "none"}, "notes_on_the_results": {"notes": ["The remaining notes are on the crystal's structure and ground state.", "Without spin–orbit coupling, a wide gap in r²SCAN of an oxide of Bi is typically within about 10% of the measured edge of absorption."]}, "run_times": {"this_property": ["r²SCAN single point with band energies (10 atoms, 81 k-points, bands at 74 k-points): 18 s on 4 vCPUs (AMD EPYC).", "r²SCAN single point with band energies, 4 runs (10 atoms, 81 k-points): from 11 s to 17 s (both of those: bands at 320 k-points) on 16 vCPUs (AMD EPYC), summing to 52 s.", "BoltzTraP2, band interpolation and Boltzmann transport (10 atoms, 3 bands, 596 irreducible k-points): 9 s on 4 vCPUs (Intel Xeon).", "Together these used 16 vCPU-minutes."]}}